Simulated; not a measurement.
{"material": "amorphous SiO₂/largely crystalline HfO₂ with an oxide layer of 75% Po and 25% Lu", "family": "dipole layers between amorphous silica and largely crystalline hafnia", "design": {"dopant": "Lu", "codopant": "Po", "share": 75}, "added_cations_1e14_per_cm2": {"Lu": 1.81, "Po": 5.44}, "method": "Learned potentials made this structure. NEP89 quenched the two films, and PET-MAD relaxed them, and then, with every mass set to 25 u, melted the middle of the stack at 5000 K, held it at 3200 K for 4.5 ps, cooled it to 1400 K in 9 ps and then to 100 K, and relaxed it. r²SCAN at 500 eV (PAW, Γ point, dipole correction) then relaxed it for up to 12 steps, towards 0.12 eV/Å. Atoms tagged 0 stayed where the potentials put them, and those tagged 2 moved as one body. The undoped stacks' and crystalline oxides' values were calculated beforehand in the DFT code, with the same PAW files. A threshold shift is the vacuum step of a blank, which is the same stack with a layer of HfO₂, less this stack's.", "check_against_measurements": "This method missed its check: for six elements, differences between mean shifts were 0.32 V off, where 0.25 was allowed and predicting no change gives 0.44. That supports a large change's direction, and not its size. The other quantities are unchecked. No measured shift was compared for Lu. No measured shift was compared for Po.", "limits": "There is no silicon channel, gate metal or fixed charge, and the layer was put at the interface by hand. The potentials have no explicit long-range electrostatics. PET-MAD's energies favour large dipoles more than r²SCAN's do, so it probably exaggerates differences between layers. The slab's free faces can set its gap. The melt's height is fixed by an assumed volume for each oxide, which the added thickness mostly repeats.", "note": "This is one small glass. Its step scatters from glass to glass by 0.6 to 1.2 V, depending on the layer, so only the mean of many is a prediction. A state's shares are as the DFT code divides it among the atoms, and another division would give other shares.", "zero_of_the_shifts": "The blank only adds HfO₂ to HfO₂, which should shift nothing, yet its vacuum step lies 0.26 ± 0.05 V from that of the stack with no layer, for an unknown cause. So the zero of these shifts is unsure by about that much, and those from the blank were mostly more negative than the measured ones.", "threshold_shift_of_all_cells_V": {"mean": -0.796, "standard_error": 0.071, "cells": 125, "mean_from_the_stack_with_no_layer": -0.527}, "r2SCAN": {"vacuum_step_hafnia_less_silica_eV": -0.258, "slab_gap_eV": 2.086, "highest_filled_state_shares": {"O": 0.92, "Si": 0.0, "Hf": 0.04, "Po": 0.02, "Lu": 0.02}, "lowest_empty_state_shares": {"O": 0.47, "Si": 0.0, "Hf": 0.02, "Po": 0.5, "Lu": 0.0}, "threshold_shift_V": -0.197, "largest_force_left_eV_per_angstrom": 0.315, "dopants": {"Lu": {"effective_coordination_number": 6.16, "oxygen_bond_angstrom": 2.267, "share_of_its_oxygens_on_Si": 0.33, "share_of_its_oxygens_on_Hf": 0.58}, "Po": {"effective_coordination_number": 3.61, "oxygen_bond_angstrom": 2.073, "share_of_its_oxygens_on_Si": 0.43, "share_of_its_oxygens_on_Hf": 0.43}}, "Si_O_Si_bridges": 42, "oxygens_on_one_Si": 12, "O_O_bonds": 0}, "structure_from_the_learned_potentials": {"cell_angstrom": [10.5, 10.5, 30.0], "elements": "O O Si Si Si O O O Si O O Si O O Si O Si O Si Si O O O O O Si O Si O O O O Si O Si Si O O Si O O O O Si O O O O O O Si O O Si O O O O O O Si O Si O Si Si O O O Si Si O O O O O O O Hf O O Hf O Hf O Hf Hf O Hf O Hf Hf O O Hf O O O Hf O O O O O O Hf O O Hf O O Hf O O Hf O Hf O Hf O Hf Hf Hf O Hf O Hf O O O Hf O O O O O O O O O Hf O O Hf Po O Lu O O Po O O O O Po Po Lu O O O O Po O Po O O O", "tags": "11100011100110011011101000011110000000100010011110101111001111101011100022111121112122111221121122212221122111211111211112212211121212112211111211111111111111111111111", "positions_angstrom": [[5.033, 8.756, 10.589], [9.851, 2.783, 11.029], [0.686, 6.601, 11.166], [5.177, 0.056, 7.032], [10.236, 8.836, 7.417], [8.065, 0.122, 8.731], [1.226, 1.109, 10.63], [9.396, 0.123, 11.11], [9.737, 4.138, 11.906], [1.141, 4.42, 7.811], [4.697, 5.555, 5.851], [9.906, 2.297, 14.188], [9.676, 7.266, 11.272], [2.021, 5.082, 5.446], [1.091, 3.98, 6.245], [1.706, 7.527, 12.006], [5.079, 3.368, 13.628], [6.965, 6.523, 6.994], [8.893, 9.788, 9.837], [4.776, 4.52, 9.594], [1.18, 6.379, 9.626], [5.476, 10.496, 8.594], [7.999, 6.689, 9.399], [4.266, 1.364, 6.632], [8.49, 2.088, 7.002], [3.159, 6.142, 5.977], [2.283, 10.496, 5.661], [6.081, 9.858, 10.014], [0.548, 5.108, 11.818], [2.468, 9.376, 9.986], [5.208, 5.723, 10.552], [9.384, 10.019, 6.622], [2.674, 8.983, 6.175], [4.204, 9.258, 6.752], [2.622, 1.268, 6.645], [8.585, 3.684, 6.658], [8.774, 4.814, 7.838], [2.877, 6.382, 7.564], [2.383, 0.476, 9.728], [6.706, 0.15, 6.425], [2.934, 7.616, 5.293], [1.292, 8.655, 7.006], [9.523, 3.7, 13.449], [8.154, 0.487, 7.153], [1.854, 2.555, 6.066], [7.507, 9.029, 10.295], [3.16, 4.566, 9.442], [4.097, 0.37, 18.672], [5.328, 3.125, 10.162], [9.471, 7.399, 7.225], [5.011, 1.803, 10.994], [7.084, 4.106, 6.067], [7.01, 6.845, 12.003], [10.405, 1.332, 11.468], [3.694, 1.116, 10.41], [6.18, 0.692, 10.956], [10.009, 3.853, 5.812], [5.543, 4.683, 8.215], [7.966, 9.093, 17.629], [10.101, 3.493, 19.064], [8.241, 6.505, 10.983], [8.485, 4.928, 11.289], [4.389, 8.483, 15.637], [2.164, 1.002, 8.204], [5.53, 6.156, 12.064], [2.068, 5.464, 8.627], [3.023, 7.542, 15.561], [8.455, 1.386, 17.428], [4.752, 2.222, 12.522], [8.352, 6.4, 7.857], [6.032, 5.204, 6.741], [10.206, 9.215, 8.998], [9.427, 3.382, 23.063], [1.921, 10.243, 22.444], [9.952, 1.832, 21.075], [2.423, 3.449, 18.879], [4.945, 3.95, 19.845], [3.733, 3.32, 14.555], [3.364, 8.643, 22.892], [0.548, 8.259, 16.917], [5.091, 5.779, 21.834], [8.899, 8.571, 19.399], [10.006, 8.727, 24.707], [5.894, 3.768, 21.714], [1.952, 1.648, 24.369], [3.133, 1.606, 22.706], [3.487, 8.886, 19.032], [7.703, 9.031, 20.971], [8.731, 5.136, 19.391], [4.181, 3.425, 22.858], [8.739, 1.464, 22.858], [0.683, 0.022, 20.683], [0.178, 1.359, 13.07], [6.863, 4.799, 23.603], [6.057, 0.074, 21.676], [6.973, 0.932, 19.89], [9.818, 7.077, 22.821], [7.265, 7.79, 24.634], [5.989, 6.663, 23.682], [7.575, 6.865, 19.438], [9.932, 10.218, 22.567], [1.557, 3.599, 22.569], [2.033, 8.694, 24.522], [6.938, 2.095, 22.255], [6.1, 2.614, 14.621], [0.678, 6.969, 24.282], [1.775, 6.858, 22.584], [2.164, 1.741, 20.776], [6.074, 7.431, 20.683], [1.658, 4.994, 16.422], [1.944, 5.074, 24.592], [3.972, 2.183, 19.324], [2.708, 1.284, 16.428], [2.923, 8.222, 20.942], [8.637, 1.877, 19.364], [5.728, 7.595, 15.287], [8.772, 5.286, 22.823], [10.085, 6.788, 19.055], [1.053, 3.523, 20.501], [8.886, 8.891, 14.755], [1.137, 6.894, 20.557], [3.076, 5.219, 22.883], [0.564, 3.431, 24.263], [9.62, 0.037, 19.315], [8.434, 8.586, 23.229], [9.948, 1.466, 24.55], [8.326, 10.467, 15.894], [10.282, 5.214, 21.009], [4.715, 1.645, 21.126], [7.432, 10.38, 23.226], [3.64, 5.331, 18.934], [9.968, 5.257, 24.604], [7.746, 4.489, 21.079], [5.449, 8.434, 22.445], [7.478, 6.899, 22.244], [5.33, 9.284, 20.04], [3.994, 6.81, 23.944], [4.36, 0.067, 23.13], [10.198, 6.608, 15.168], [8.581, 1.549, 14.677], [0.353, 6.296, 17.152], [1.794, 9.954, 19.143], [2.463, 5.154, 20.791], [0.74, 10.316, 24.156], [0.884, 1.526, 17.014], [2.104, 6.773, 18.707], [4.535, 1.191, 15.424], [4.52, 8.888, 17.221], [8.921, 5.523, 17.248], [7.099, 3.188, 16.588], [4.707, 6.943, 19.273], [4.346, 7.11, 12.62], [4.128, 9.728, 14.638], [0.368, 2.725, 15.429], [7.625, 6.841, 15.9], [0.412, 8.549, 14.931], [6.124, 10.389, 18.118], [6.688, 5.102, 15.64], [5.413, 2.204, 17.416], [5.481, 4.8, 12.993], [7.532, 3.6, 18.654], [3.286, 5.399, 15.337], [0.064, 8.579, 20.694], [3.396, 8.818, 11.85], [6.378, 0.153, 15.976], [0.028, 0.055, 15.9], [4.259, 5.095, 17.051]]}, "structure_after_r2SCAN": {"cell_angstrom": [10.5, 10.5, 30.0], "elements": "O O Si Si Si O O O Si O O Si O O Si O Si O Si Si O O O O O Si O Si O O O O Si O Si Si O O Si O O O O Si O O O O O O Si O O Si O O O O O O Si O Si O Si Si O O O Si Si O O O O O O O Hf O O Hf O Hf O Hf Hf O Hf O Hf Hf O O Hf O O O Hf O O O O O O Hf O O Hf O O Hf O O Hf O Hf O Hf O Hf Hf Hf O Hf O Hf O O O Hf O O O O O O O O O Hf O O Hf Po O Lu O O Po O O O O Po Po Lu O O O O Po O Po O O O", "tags": "11100011100110011011101000011110000000100010011110101111001111101011100022111121112122111221121122212221122111211111211112212211121212112211111211111111111111111111111", "positions_angstrom": [[5.028, 8.911, 10.693], [9.784, 2.858, 10.969], [0.689, 6.656, 11.145], [5.177, 0.056, 7.032], [10.236, 8.836, 7.417], [8.065, 0.122, 8.731], [1.258, 1.288, 10.627], [9.456, 0.183, 11.07], [9.673, 4.218, 11.838], [1.141, 4.42, 7.811], [4.697, 5.555, 5.851], [9.864, 2.43, 14.129], [9.682, 7.342, 11.231], [2.021, 5.082, 5.446], [1.091, 3.98, 6.245], [1.726, 7.569, 11.98], [5.084, 3.552, 13.631], [6.965, 6.523, 6.994], [8.91, 9.813, 9.842], [4.783, 4.616, 9.609], [1.189, 6.403, 9.61], [5.476, 10.496, 8.594], [7.977, 6.777, 9.369], [4.266, 1.364, 6.632], [8.49, 2.088, 7.002], [3.159, 6.142, 5.977], [2.283, 10.496, 5.661], [6.09, 9.953, 10.049], [0.504, 5.161, 11.786], [2.46, 9.511, 10.077], [5.151, 5.894, 10.506], [9.384, 10.019, 6.622], [2.674, 8.983, 6.175], [4.204, 9.258, 6.752], [2.622, 1.268, 6.645], [8.585, 3.684, 6.658], [8.774, 4.814, 7.838], [2.877, 6.382, 7.564], [2.408, 0.59, 9.758], [6.706, 0.15, 6.425], [2.934, 7.616, 5.293], [1.292, 8.655, 7.006], [9.396, 3.793, 13.371], [8.154, 0.487, 7.153], [1.854, 2.555, 6.066], [7.513, 9.114, 10.362], [3.168, 4.584, 9.448], [4.137, 0.693, 18.637], [5.376, 3.29, 10.288], [9.471, 7.399, 7.225], [5.026, 1.931, 11.045], [7.084, 4.106, 6.067], [7.009, 6.962, 11.969], [10.402, 1.438, 11.425], [3.726, 1.271, 10.393], [6.194, 0.819, 10.949], [10.009, 3.853, 5.812], [5.543, 4.683, 8.215], [7.896, 9.125, 17.615], [10.044, 3.712, 19.121], [8.233, 6.611, 10.951], [8.441, 5.025, 11.215], [4.31, 8.652, 15.669], [2.164, 1.002, 8.204], [5.521, 6.295, 12.024], [2.068, 5.464, 8.627], [2.984, 7.663, 15.527], [8.186, 1.461, 17.526], [4.736, 2.33, 12.586], [8.352, 6.4, 7.857], [6.032, 5.204, 6.741], [10.206, 9.215, 8.998], [9.387, 3.61, 23.135], [1.881, 10.471, 22.516], [9.906, 2.061, 21.122], [2.334, 3.654, 18.966], [4.866, 4.115, 19.913], [3.752, 3.57, 14.568], [3.324, 8.871, 22.964], [0.59, 8.55, 17.096], [5.057, 6.008, 21.896], [8.869, 8.781, 19.47], [9.966, 8.955, 24.779], [5.863, 3.996, 21.806], [1.912, 1.876, 24.441], [3.093, 1.835, 22.778], [3.499, 9.194, 19.093], [7.667, 9.254, 21.022], [8.672, 5.364, 19.453], [4.141, 3.653, 22.931], [8.699, 1.692, 22.93], [0.627, 0.26, 20.761], [0.14, 1.478, 13.032], [6.823, 5.027, 23.675], [6.017, 0.292, 21.783], [6.95, 1.193, 20.01], [9.778, 7.305, 22.894], [7.225, 8.018, 24.706], [5.949, 6.891, 23.754], [7.523, 7.082, 19.514], [9.892, 10.446, 22.64], [1.517, 3.827, 22.641], [1.993, 8.923, 24.595], [6.877, 2.332, 22.384], [6.154, 2.865, 14.604], [0.638, 7.197, 24.354], [1.735, 7.086, 22.656], [2.131, 2.001, 20.879], [6.015, 7.659, 20.747], [1.484, 4.983, 16.686], [1.904, 5.302, 24.664], [3.815, 2.374, 19.533], [2.665, 1.399, 16.262], [2.896, 8.45, 20.989], [8.59, 2.089, 19.399], [5.705, 7.832, 15.379], [8.732, 5.514, 22.896], [10.035, 7.018, 19.16], [0.973, 3.774, 20.584], [9.012, 9.004, 14.9], [1.116, 7.131, 20.637], [3.036, 5.447, 22.955], [0.524, 3.659, 24.335], [9.58, 0.252, 19.341], [8.394, 8.814, 23.301], [9.908, 1.694, 24.623], [8.325, 10.611, 15.923], [10.233, 5.443, 21.082], [4.661, 1.819, 21.244], [7.392, 10.608, 23.299], [3.597, 5.533, 18.995], [9.928, 5.485, 24.676], [7.702, 4.695, 21.123], [5.409, 8.662, 22.517], [7.431, 7.129, 22.308], [5.313, 9.544, 20.07], [3.954, 7.038, 24.016], [4.32, 0.295, 23.202], [10.679, 6.832, 15.211], [8.581, 1.668, 14.7], [0.386, 6.553, 17.28], [1.834, 10.293, 19.263], [2.424, 5.387, 20.853], [0.7, 10.544, 24.229], [0.949, 1.896, 16.95], [2.031, 6.928, 18.762], [4.583, 1.353, 15.388], [4.374, 9.116, 17.232], [8.918, 5.885, 17.278], [7.131, 3.415, 16.576], [4.651, 7.161, 19.326], [4.355, 7.224, 12.649], [4.056, 9.865, 14.616], [0.381, 2.935, 15.291], [7.535, 7.09, 16.045], [0.573, 8.81, 15.127], [6.152, 10.734, 18.144], [6.477, 5.387, 16.13], [5.475, 2.443, 17.28], [5.515, 4.945, 12.95], [7.539, 3.829, 18.622], [2.954, 5.471, 15.41], [0.04, 8.823, 20.744], [3.371, 8.884, 11.904], [6.361, 0.24, 15.954], [-0.03, 0.334, 16.125], [4.045, 5.321, 17.053]]}, "run_times": ["melt and quench of 2 cells with the learned potential PET-MAD, 64 runs (167 atoms): 2,198 to 5,566 s each on 4 vCPUs (AMD EPYC, Intel Xeon).", "r²SCAN relaxation, 126 runs (167 atoms): 464 to 2,508 s each on 16 vCPUs (AMD EPYC, Intel Xeon).", "HSE06 single point, 4 runs (167 atoms): 649 to 1,400 s each on 16 vCPUs (AMD EPYC, Intel Xeon)."]}